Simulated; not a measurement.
{"formula": "Sr2NiIr3Sn4", "space_group": "P-4m2", "property": "electric field gradients and quadrupole couplings", "method": {"name": "r²SCAN", "program": "our DFT code", "known_error": "These runs use's own PAW data, which differ from the ground state's."}, "notes": ["The gradients are for atoms at rest. Vzz is the tensor's principal value of largest size. A coupling is the size of eQVzz/h, for the isotope's tabulated quadrupole moment Q (Stone, IAEA, INDC(NDS)-0833, 2021). A site's number counts its element's sites in the structure's order.", "Spin–orbit coupling is left out, which can move the gradients at and beside Ir and Sn. In our tests it moved some heavy elements' by next to nothing, and Bi's in Bi₂Se₃ by over half."], "caution": "Some of these results are doubtful; see the notes after them.", "structure": {"cell": {"a": 4.562, "c": 10.635}, "sites": [["Sr", "2g", 0, 0.5, 0.2429], ["Ni", "1a", 0, 0, 0], ["Ir", "1b", 0.5, 0.5, 0], ["Ir", "2g", 0, 0.5, 0.6312], ["Sn", "1c", 0.5, 0.5, 0.5], ["Sn", "1d", 0, 0, 0.5], ["Sn", "2g", 0, 0.5, 0.8798]], "relaxed_in": "r²SCAN", "starting_structure": "a calculated one from the Alexandria database"}, "values": {"sites": {"Sr": {"Vzz_1e21_V_per_m2": 2.45, "asymmetry": 0.54, "isotope": "87Sr", "quadrupole_coupling_size_MHz": 18.1, "highest_NQR_line_MHz": 2.94}, "Ni": {"Vzz_1e21_V_per_m2": 1.4, "asymmetry": 0.0, "isotope": "61Ni", "quadrupole_coupling_size_MHz": 5.46, "highest_NQR_line_MHz": 2.73}, "Ir1": {"Vzz_1e21_V_per_m2": 5.62, "asymmetry": 0.0, "Vzz_axis": "along c", "isotope": "191Ir", "quadrupole_coupling_size_MHz": 111, "highest_NQR_line_MHz": 55.4}, "Ir2": {"Vzz_1e21_V_per_m2": -6.8, "asymmetry": 0.04, "Vzz_axis": "along c (towards a neighbouring Sn)", "isotope": "191Ir", "quadrupole_coupling_size_MHz": 134, "highest_NQR_line_MHz": 67.1}, "Sn1": {"Vzz_1e21_V_per_m2": -7.99, "asymmetry": 0.0}, "Sn2": {"Vzz_1e21_V_per_m2": -6.66, "asymmetry": 0.0}, "Sn3": {"Vzz_1e21_V_per_m2": 8.2, "asymmetry": 0.4}}}, "ground_state": {"method": "r²SCAN", "program": "our DFT code", "energy_above_hull_meV_per_atom": 30, "magnetic_order": "none"}, "notes_on_the_results": {"notes": ["By Löwdin's projections in our DFT code, Ir1's d orbitals hold 8.26 electrons, and dxy + dx²−y² − (dxz + dyz)/2 − dz² is −0.22, with z along the axis of Vzz; Ir2's d orbitals hold 8.27 electrons, and dxy + dx²−y² − (dxz + dyz)/2 − dz² is +0.01, with z along the axis of Vzz. These counts move charge from anions to cations, so they compare only between sites with like neighbours, and to about 0.03 electron. A positive imbalance makes Vzz more positive, but uneven p orbitals, which aren't counted, often outweigh it.", "The gradient at Ir1 and Ir2 is less sure than the known error says.", "The gradient at Ni is less sure than the known error says. In our repeats of gradients over 0.3 × 10²¹ V/m² that passed our other checks, our DFT code's and VASP's sizes differed by over a quarter at 17 of 48 sites of Ni, against 4% of the sites of most other elements.", "At Sr, Ni, Sn1, Sn2 and Sn3, a coarser mesh of k-points may change the gradient by up to a quarter, or by 0.04 × 10²¹ V/m² where it is small."]}, "run_times": {"this_property": ["Our DFT code, r²SCAN single point with electric field gradients (10 atoms, 1,800 k-points): 2.9 min on 4 vCPUs (Intel Xeon).", "Our DFT code, r²SCAN single point with electric field gradients on a coarser k-mesh as a check (10 atoms, 784 k-points): 50 s on 4 vCPUs (Intel Xeon).", "Our DFT code, r²SCAN single point (10 atoms, 384 k-points): 47 s on 4 vCPUs (AMD EPYC).", "Together these used 18 vCPU-minutes."]}}